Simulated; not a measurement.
{"formula": "Pb2VO2(SeO3)2Cl", "space_group": "P2_1", "property": "relaxed structure and ground state", "method": {"name": "r²SCAN", "program": "VASP 6.6.1", "in_general": "The crystal is relaxed with density functional theory in VASP, a plane-wave PAW code, using r²SCAN, a meta-GGA functional, with spin. DFT starts from a learned potential's guess (PET-MAD or PET-OMat) where that lies near the starting structure, and from the starting structure too where the guess goes far. A few collinear magnetic orders are tried wherever a moment survives, and the relaxation keeps the starting symmetry unless such an order lowers it. All this is at 0 K, for perfectly ordered crystals, without zero-point energy, spin–orbit coupling, a Hubbard U or long-range dispersion forces. VASP gives the energies, forces and stresses, and our own optimiser moves the atoms and the cell, with the stress corrected for the finite cutoff.", "caveats": ["Spin–orbit coupling, which is left out, may narrow this gap. In our tests on 186 insulators with lead, pooled over methods from PBE and r²SCAN to hybrids and G₀W₀, it took 0.3 eV off the gap in the median, and up to 1.4."]}, "structure": {"cell": {"a": 8.404, "b": 5.299, "c": 10.77, "beta": 112.07}, "sites": [["Pb", "2a", 0.1769, 0, 0.1861], ["Pb", "2a", 0.2979, 0.4592, 0.503], ["V", "2a", 0.3517, 0.4738, 0.9403], ["Se", "2a", 0.1269, 0.9642, 0.8054], ["Se", "2a", 0.49, 0.454, 0.2736], ["Cl", "2a", 0.1213, 0.9419, 0.443], ["O", "2a", 0.0862, 0.4148, 0.2555], ["O", "2a", 0.1351, 0.235, 0.894], ["O", "2a", 0.1844, 0.7382, 0.9346], ["O", "2a", 0.3267, 0.3855, 0.1267], ["O", "2a", 0.3339, 0.5127, 0.7863], ["O", "2a", 0.4189, 0.7101, 0.3339], ["O", "2a", 0.4409, 0.2287, 0.3698], ["O", "2a", 0.4733, 0.1558, 0.9687]], "relaxed_in": "r²SCAN", "starting_structure": "a measured one from the Crystallography Open Database", "before_relaxation": {"space_group": "P2_1", "cell": {"a": 8.333, "b": 5.317, "c": 10.71, "beta": 111.7}, "sites": [["Pb", "2a", 0.1767, 0, 0.1829], ["Pb", "2a", 0.2927, 0.458, 0.5025], ["V", "2a", 0.3467, 0.4774, 0.9432], ["Se", "2a", 0.125, 0.9668, 0.808], ["Se", "2a", 0.4919, 0.4532, 0.2748], ["Cl", "2a", 0.1195, 0.9442, 0.4466], ["O", "2a", 0.0885, 0.4186, 0.2591], ["O", "2a", 0.1312, 0.2324, 0.8981], ["O", "2a", 0.174, 0.7419, 0.9349], ["O", "2a", 0.3269, 0.3834, 0.1282], ["O", "2a", 0.3293, 0.5123, 0.7878], ["O", "2a", 0.424, 0.7131, 0.3324], ["O", "2a", 0.4433, 0.233, 0.3738], ["O", "2a", 0.4784, 0.1561, 0.9692]]}}, "values": {"volume_Å3_per_atom": 15.88, "density_g_per_cm3": 5.88, "formation_energy_eV_per_atom": -1.474, "cohesive_energy_eV_per_atom": 4.26, "band_gap_eV": 1.61, "least_direct_gap_eV": 1.69, "magnetic_order": "none"}, "measured": ["Measured at an unlisted temperature: a = 8.333 Å, b = 5.317 Å, c = 10.710 Å and β = 111.70° (Cao et al., Inorganic Chemistry, 2014; COD 4340646). The relaxed volume is 0.8% larger. In the measured cell, the relaxed fractional coordinates put every atom within 0.09 Å of its measured place."], "notes_on_the_results": {"notes": ["Relaxed Pb₂VO₂(SeO₃)₂Cl: space group P2_1, 28 atoms in the primitive cell, 15.88 Å³ per atom, 5.88 g/cm³", "Neighbours: Pb1 has 5 O at 2.53 to 2.81 Å and 1 Cl at 2.99 Å [2 more O at 3.06 to 3.09 Å]. Pb2 has 6 O at 2.51 to 2.96 Å and 2 Cl at 2.91 and 3.07 Å. V has 6 O (2 at 1.62 to 1.72 and 4 at 1.93 to 2.15 Å, the nearest two 104° apart) [VO₆ octahedron, uneven bonds, angles 73 to 104°]. Se1 and Se2 have 3 O at 1.68 to 1.76 Å [SeO₃ trigonal pyramid]. Cl has 3 Pb (1 at 2.91, 1 at 2.99 and 1 at 3.07 Å). O1 has 1 Se at 1.68 Å and 2 Pb at 2.53 and 2.60 Å. O2 and O4 have 1 Se at 1.70 to 1.71 Å, 1 V at 2.12 to 2.15 Å (Se–O–V 119 to 120°) and 1 Pb at 2.60 to 2.81 Å. O3 has 1 Se at 1.76 Å and 1 V at 1.97 Å (Se–O–V 119°). O5 has 1 V at 1.62 Å and 1 Pb at 2.96 Å (V–O–Pb 167°). O6 and O7 have 1 Se at 1.71 to 1.73 Å and 3 Pb at 2.51 to 2.74 Å. O8 has 2 V at 1.72 and 1.93 Å (150° apart). The shortest Pb–Se distance is 3.42 Å, V–V 3.53 Å and Pb–Pb 4.00 Å.", "DFT ends in this structure both from the starting structure and from a learned potential's guess.", "Formation energy: −1.474 eV per atom, from fcc Pb (space group Fm-3m), bcc V (space group Im-3m), trigonal Se (space group P3_121), Cl₂ molecules and O₂ molecules.", "Magnetism: no moments survive from a start with parallel spins.", "Band gap (r²SCAN): 1.61 eV, indirect, from a point near k = (0, 0.36, 0.5) to Γ. The least direct gap is 1.69 eV, at the zone-boundary point k = (0, 0, 0.5). Spin–orbit coupling, which is left out, may narrow this gap. In our tests on 186 insulators with lead, pooled over methods from PBE and r²SCAN to hybrids and G₀W₀, it took 0.3 eV off the gap in the median, and up to 1.4. Here k is in the reciprocal axes of the conventional cell."]}, "run_times": {"this_calculation": ["The learned potential PET-OMat, first guess at the structure, which DFT may not use (28 atoms): 10 s on 4 vCPUs (Intel Xeon).", "VASP, r²SCAN single point, 2 runs (28 atoms, 12 k-points, spin-polarised, light settings): 14 to 15 min each on 4 vCPUs (AMD EPYC).", "VASP, r²SCAN single point (28 atoms, 50 k-points): 8.0 min on 16 vCPUs (AMD EPYC).", "The learned potential PET-OMat, finite-difference Hessian to precondition DFT's relaxation, 2 runs (28 atoms): 14 to 16 s each on 4 vCPUs (AMD EPYC).", "VASP, r²SCAN relaxation, 2 runs (28 atoms, 9 steps): 11 min (9 k-points) and 15 min (12 k-points) on 16 vCPUs (Intel Xeon).", "VASP, r²SCAN single point with band energies (28 atoms, 24 k-points, bands at 78 k-points): 28 min on 16 vCPUs (AMD EPYC).", "Together these used 19 vCPU-hours."]}}